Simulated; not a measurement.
{"formula": "Ca2GeO4", "space_group": "Pnma", "property": "point defect", "of": {"defect": "Al on Ge's site"}, "method": {"name": "HSE06 supercell at one k-point, with the atoms relaxed from where r²SCAN left them after a search in PBEsol, and corrected for its size, with r²SCAN's changes of energy in a larger supercell of 280 atoms", "program": "VASP 6.6.1, with our DFT code for the band gap and the permittivities, and pydefect 0.10.1 for the correction", "known_error": "Only two deep acceptors' levels were checked, which were 0.06 and 0.13 eV deeper than measured; it binds localised holes less deeply than our study in r²SCAN, by up to 2 eV in the widest gaps; those tests had no larger supercell and no relaxation in the hybrid."}, "notes": ["Charges from +1 to −1 were calculated, in a supercell of 112 atoms whose images lie 12.5 Å apart. There, at one mean-value k-point, away from Γ, VASP relaxed 16 defect structures with PBEsol, and then, with r²SCAN, the best at each charge that the defect held. A relaxation stops, often at its first step in the second functional, once it is predicted to gain under 4 meV more in the first or 8 meV in the second, and that gain is counted. One that runs out of steps may have up to 50 meV left. The size correction (after Kumagai and Oba) uses a static permittivity of 7.6 to 8.1 by axis.", "This Al has no valence electron left to give once the defect's charge is −1, so at +1 the further holes are on the host's atoms. Only the nearest neighbours are listed, so longer bonds may be left out.", "The remaining notes are on the crystal's structure and ground state.", "The gap in r²SCAN is typically 20 to 30% too narrow, by our tests."], "caution": "Some of these results are doubtful; see the notes after them.", "values": {"host_band_gap_eV": 5.49, "stable_charges": [1, 0, -1], "further_charges_may_be_stable": true, "transition_levels": [{"charges": "+1/0", "above_valence_band_eV": 0.87, "below_conduction_band_eV": 4.62}, {"charges": "0/-1", "above_valence_band_eV": 1.37, "below_conduction_band_eV": 4.12}], "capture_of_a_carrier": {"charge_before": 0, "captures": "electron", "zero_phonon_line_eV": 4.12, "relaxation_energy_eV": 1.54, "mean_phonon_energy_meV": 58, "huang_rhys_factor": 26.5, "classical_barrier_to_nonradiative_capture_eV": 1.09, "emission_peak_if_radiative_eV": 2.59, "emission_width_at_300_K_eV": 0.78}}, "structure": {"cell": {"a": 11.388, "b": 6.778, "c": 5.238}, "sites": [["Ca", "4a", 0, 0, 0], ["Ca", "4c", 0.2204, 0.25, 0.4922], ["Ge", "4c", 0.4039, 0.25, 0.9303], ["O", "4c", 0.0461, 0.25, 0.7124], ["O", "4c", 0.4072, 0.25, 0.2634], ["O", "8d", 0.1637, 0.5438, 0.2837]], "relaxed_in": "r²SCAN", "starting_structure": "a measured one from the Crystallography Open Database"}, "ground_state": {"method": "r²SCAN", "program": "our DFT code", "energy_above_hull_meV_per_atom": 0, "magnetic_order": "none"}, "notes_on_the_results": {"notes": ["VASP then relaxed the perfect cell and four of the defect's structures in HSE06, on the same lattice. The perfect cell's atoms moved by up to 0.01 Å, which gained 0.04 eV, and the defect's structures were given the same moves beforehand. The valence-band top is the perfect cell's highest level, moved by r²SCAN's step from its k-point to the true top. The gap of 5.49 eV is HSE06's by our DFT code on r²SCAN's structure, plus the 0.03 eV by which relaxing widened it at the cell's k-point.", "With r²SCAN, VASP also relaxed the states that are stable or nearly so in a larger supercell, of 280 atoms whose images lie 16.9 Å apart, and corrected them likewise. That changed their energies by +0.01 eV at +1, 0.00 eV at 0 and −0.01 eV at −1. HSE06 wasn't run in that cell, and its energies at those charges are given the same changes.", "As the Fermi level rises through the gap, the defect's charge goes from +1 to 0, then −1. (+1/0) lies 0.87 eV above the valence-band top and 4.62 eV below the conduction-band bottom. (0/−1) lies 1.37 eV above the valence-band top and 4.12 eV below the conduction-band bottom.", "Counting from the valence-band top, the study from r²SCAN's energies, in HSE06's gap of 5.46 eV on r²SCAN's structure, has (0/−1) at 2.04 eV. That study's energy at a charge of 0 isn't plain r²SCAN's, whose self-interaction tends to spread a carrier. The trapped hole's energy is taken from its orbital, as calculated in the same structure without that carrier.", "At a charge of −1, it has 4 O at 1.75 to 1.79 Å, where Ge had 4 O at 1.74 to 1.78 Å. At a charge of 0, with one unpaired electron and 95% of the atoms' spin on two O, it has 4 O at 1.71 to 1.81 Å, where Ge had 4 O at 1.74 to 1.78 Å. At a charge of +1, it has 4 O at 1.67 to 1.80 Å, where Ge had 4 O at 1.74 to 1.78 Å, and lies 0.4 Å off the site, and two O have formed a bond of 1.55 Å.", "The defect's own relaxation in HSE06 gained 0.01 eV at +1, 0.01 eV at 0 and 0.01 eV at −1. With self-interaction taken out, the study in r²SCAN traps a hole 2.04 eV from the valence-band top, at a charge of 0. Methods can differ by half an eV or more on such a carrier, even on one structure.", "At a charge of 0 the defect can capture an electron from the conduction-band bottom, which frees 4.12 eV. The atoms then move, by 2.6 amu^½ Å in mass-weighted distance, and give 1.54 eV to phonons, so the emission peaks at 2.59 eV. Of that relaxation, 0.37 eV is the correction for the cell's size, mostly for the ions' polarisation beyond it. The motion and its forces are only those within the cell. By the forces that set off that motion, the phonons' mean energy is 58 meV, and so the Huang–Rhys factor is 27. That makes the band 0.70 eV wide at half its height in the cold, and 0.78 eV at 300 K. The two states' parabolas cross 1.1 eV up, which is the classical barrier to capture without light. Any error in HSE06's gap passes into these energies. Stiff modes rule the phonons' mean energy, so the Huang–Rhys factor is a lower bound. In our one test, HSE06 put the emission of C in GaN 0.6 eV too low.", "No starting structure put a second hole into the first one's distortion, so a state with two may lie lower than any here, which would deepen its level or add one.", "In the study in r²SCAN, the last hole at a charge of +1 is bound hardly more deeply, if at all, than one that traps itself in the perfect crystal, which gains 0.78 eV with its self-interaction avoided. So it may belong or pass to the host, and that charge may not be stable. HSE06 often makes so wide a gap too narrow, by a few tenths of an eV or, in the widest, by over 2 eV, so levels may lie further from one edge or both than is given, and one just inside the true gap may be missed.", "The remaining notes are on the crystal's structure and ground state.", "Learned potentials relaxed some other structures of this formula and put them higher, and DFT didn't calculate them, so one may still be lower."]}, "run_times": {"this_property": ["Our DFT code, r²SCAN single point (28 atoms, 24 k-points): 15 s on 4 vCPUs (AMD EPYC).", "Our DFT code, HSE06 single point with band energies (28 atoms, 18 k-points, bands at 6 k-points): 3.6 min on 16 vCPUs (AMD EPYC).", "Our DFT code, r²SCAN single point with band energies (28 atoms, 64 k-points, bands at 4 k-points): 23 s on 16 vCPUs (AMD EPYC).", "Our DFT code, r²SCAN DFPT Γ-point phonons, permittivity and Born charges with their ground state (28 atoms, 24 k-points, further k-points of its own for the field's response): 71 s on 16 vCPUs (AMD EPYC).", "pydefect, finite-size charge corrections, 29 runs: 2 to 5 s each on 4 vCPUs, summing to 82 s.", "Its runs, timed or not, include those on the perfect crystal, and the semilocal search for the defect's structures."]}}